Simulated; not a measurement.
{"formula": "Ca4YIn5", "space_group": "P4/mmm", "property": "surface energy and work function", "of": {"face": "(0 0 1)", "terminations": ["In, with Y at 1.82 Å beneath it as cut", "Ca, with In at 1.92 Å, Ca at 3.86 Å, In at 5.79 Å, Ca at 7.73 Å, In at 9.67 Å and Ca at 11.59 Å beneath it as cut"]}, "method": {"name": "r²SCAN on a slab", "program": "dft", "known_error": "In our r²SCAN tests, work functions were 0.2 eV too low on average and up to 0.7 (37 faces of 16 crystals), and five elements' mean surface energies within 21% of measurement; compounds' are untested."}, "notes": ["The surface stress is rough: in our test on one face of a metal, it went from 0.8 to 1.9 N/m with the mesh and the thickness.", "The cut breaks 27.5 Ca–In (3.34 Å) and 6.9 Ca–Y (3.78 Å) bonds per nm², for the two new faces together.", "The slab's two sides differ, so its energy and stress are their means, and any pair of numbers is in the order of the terminations.", "The slab is bare and stoichiometric. A learned potential (PET-OMat) chose its cut and starting positions, from which r²SCAN relaxed it, with its middle held. A reconstruction may have been missed, and no other thickness was tried."], "structure": {"cell": {"a": 3.817, "c": 19.151}, "sites": [["Ca", "2g", 0, 0, 0.1976], ["Ca", "2g", 0, 0, 0.3988], ["Y", "1a", 0, 0, 0], ["In", "1d", 0.5, 0.5, 0.5], ["In", "2h", 0.5, 0.5, 0.0952], ["In", "2h", 0.5, 0.5, 0.2976]], "relaxed_in": "r²SCAN", "starting_structure": "a calculated one from the Alexandria database", "slab": {"atoms": 10, "thickness_A": 19.2, "surface_cell": {"a": 3.82, "b": 3.82, "gamma": 90.0}}}, "values": {"mean_surface_energy_J_per_m2": 0.87, "work_function_eV": [4.05, 2.88], "mean_tensile_surface_stress_averaged_over_directions_N_per_m": 0.6, "outer_atoms_move_out_from_slab_middle_A": [{"In": -0.08}, {"Ca": -0.04}]}, "ground_state": {"method": "r²SCAN", "program": "dft", "energy_above_hull_meV_per_atom": 7, "magnetic_order": "none"}, "notes_on_the_results": {"notes": ["Another cut of this face gives 0.92 J/m², as the mean of its two sides."]}, "run_times": {"this_property": ["The learned potential PET-OMat, first guess at the structure, which DFT may not use (10 atoms): 8 s on 4 vCPUs (Intel Xeon).", "The learned potential PET-OMat, screening and relaxations of candidate slabs, 3 runs (at most 112 atoms): from 32 s (1 face) to 4.3 min (15 faces) on 16 vCPUs (AMD EPYC), summing to 5.4 min.", "r²SCAN relaxation in a fixed cell, 5 runs (cell with vacuum): from 11 s (10 atoms, 100 k-points, 4 steps) to 2.0 min (40 atoms, 20 k-points, 4 steps) on 16 vCPUs, summing to 5.0 min.", "r²SCAN single point, 6 runs: from 16 s (10 atoms, 900 k-points) to 2.4 min (40 atoms, 45 k-points, cell with vacuum) on 16 vCPUs, summing to 6.5 min.", "r²SCAN single point, 2 runs (10 atoms, 225 k-points, cell with vacuum): 47 to 48 s each on 4 vCPUs (Intel Xeon).", "Together these used 4.6 vCPU-hours.", "These runs were for 5 cuts of its faces together."]}}